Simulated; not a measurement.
{"formula": "Ba3NpZr2O9", "space_group": "P-3m1", "property": "magnetic ground state among collinear orders", "method": {"name": "r²SCAN+U (U = 1 eV on Np)", "program": "dft", "known_error": "Our tests don't give its error for the magnetic order of a compound of Np or Pu, and it can choose the wrong order, or give one to a crystal that really has none."}, "notes": ["The moments are spins alone, and a site's is that within a sphere whose radius is about 0.4 of its atom's shortest bond.", "The values with spin–orbit coupling rest on a further run, with no atom moved and the spins started along c. All the others leave it out. A small change in an actinide's spin doesn't show that the coupling matters little.", "The moments on neptunium are the spins alone, without the orbital moment, which opposes the spin and is usually as large or larger. The real moments on neptunium, and their order, may be quite different, or they may vanish.", "With spin–orbit coupling a gap in r²SCAN+U is usually too narrow, so it needn't be nearer the real one than the gap without.", "The nearest spins form triangles, whose three spins can't all be opposed. So a non-collinear order, which this search leaves out, may be lower."], "caution": "Some of these results are doubtful; see the notes after them.", "values": {"magnetic_order": "antiferromagnetic", "kind_of_order_is_decided_in_this_method": false, "net_moment_μB_per_formula_unit": 0.0, "site_moments_μB": {"Np": [2.57, -2.57]}, "with_spin_orbit": {"sizes_of_spin_moments_μB": {"Np": 2.44}}, "without_it_on_the_same_k_points": {"sizes_of_spin_moments_μB": {"Np": 2.57}}, "list_of_orders": [{"order": "the ground state's order (spins opposed in 2/3 of the Np–Np pairs at 6.05 Å and none at 7.43 Å)", "energy_meV_per_magnetic_atom": -0.7}, {"order": "spins opposed in 2/3 of the Np–Np pairs at 6.05 Å and all at 7.43 Å", "energy_meV_per_magnetic_atom": -0.4}, {"order": "spins opposed in none of the Np–Np pairs at 6.05 Å and all at 7.43 Å", "energy_meV_per_magnetic_atom": 0.0}, {"order": "parallel spins", "energy_meV_per_magnetic_atom": 0}]}, "structure": {"cell": {"a": 6.05, "c": 7.434}, "sites": [["Ba", "1a", 0, 0, 0], ["Ba", "2d", "1/3", "2/3", 0.3264], ["Np", "1b", 0, 0, 0.5], ["Zr", "2d", "1/3", "2/3", 0.8388], ["O", "3e", 0.5, 0, 0], ["O", "6i", 0.1715, 0.8285, 0.6754]], "relaxed_in": "r²SCAN+U (U = 1 eV on Np)", "starting_structure": "a calculated one from the Alexandria database"}, "ground_state": {"method": "r²SCAN+U", "program": "dft", "energy_above_hull_meV_per_atom": 19}, "notes_on_the_results": {"notes": ["By their coarse meshes of k-points, the list's energies can be several meV off.", "The lowest orders that were compared lie within 1 meV per magnetic atom of each other, so in this method the crystal would order only below about 10 K, if at all, unless other pairs of spins couple more strongly.", "The magnetic order is undecided, since the lowest states are too close to rank with confidence. One of them has a net moment of 3.0 μB per formula unit, and the values are for another. Spins are opposed in 2/3 of the Np–Np pairs at 6.05 Å and in none at 7.43 Å. The spins form alternating (100) layers, 5.2 Å apart. With its spins parallel, the net moment is 3.00 μB per formula unit, which counts the spin outside the spheres too.", "This is the lowest state found from five collinear starts. The list's distances and energies, per Np, are from rougher runs with fewer k-points, on the structure relaxed from parallel spins. With the full k-points, and relaxed only where that promised a gain, this state lies 0.5 meV per Np below parallel spins. Relaxing this order promised next to no gain, so its structure is the one to which the parallel start relaxed. The gap depends on the order: in r²SCAN+U and on the same k-points, another state, with a net moment of 3.0 μB per formula unit, has a gap that is 0.11 eV narrower. The list leaves out the state without moments, which lies at +2475.", "The electrons with a U may settle in several states, and this is the lowest that a search found in this cell. A run that starts from free atoms' orbitals, with high parallel spins, ends instead in a metal. That lies 51 meV per atom above the lowest state that a search of the orbitals finds, with both on a starting guess that a learned potential had relaxed and DFT hadn't."]}}